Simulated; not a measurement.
{"formula": "MgIn2Po4", "space_group": "I-42m", "property": "band gap", "method": {"name": "HSE06, without phonons or spin–orbit coupling, but for the values that name the coupling", "program": "dft", "known_error": "We have no test against measurement on compounds of Po or At, and in our tests on 56 of Tl, Pb or Bi, HSE06 without spin–orbit coupling missed the measured gap by 0.5 eV on average, and was usually too wide."}, "notes": ["The change that spin–orbit coupling makes to the gap is from HSE06 made self-consistent with it.", "In our tests on 16 gaps under 4 eV, HSE06 with the coupling was 0.2 eV narrower than measured on average, and it can be 1 eV narrower in an ionic crystal.", "The remaining notes are on the crystal's structure and ground state.", "Nearly all the compounds of Po from which the hull is built are copies of like elements' compounds, so a missing competing phase is likelier than usual."], "caution": "Some of these results are doubtful; see the notes after them.", "values": {"band_gap_eV": 0.5, "gap_type": "direct", "valence_top_at": "Γ", "conduction_bottom_at": "Γ", "least_direct_gap_eV": 0.5, "band_gap_with_spin_orbit_eV": 0.0}, "structure": {"cell": {"a": 6.422, "c": 12.789}, "sites": [["Mg", "2a", 0, 0, 0], ["In", "4d", 0, 0.5, 0.25], ["Po", "8i", 0.2214, 0.2214, 0.3905]], "relaxed_in": "r²SCAN+rVV10", "starting_structure": "a calculated one, made by putting other elements into a structure from the Materials Project or the Crystallography Open Database, with its cell estimated from like compounds, by learned potentials and a fit to DFT's volumes"}, "ground_state": {"method": "r²SCAN+rVV10", "program": "dft", "energy_above_hull_meV_per_atom": 0, "band_gap_eV": 0.29, "band_gap_with_spin_orbit_eV": 0.0, "magnetic_order": "none"}, "notes_on_the_results": {"notes": ["With the coupling, any gap is under 0.05 eV."]}, "run_times": {"this_property": ["HSE06 single point with band energies, 4 runs (7 atoms): from 33 s (75 k-points, bands at 2 k-points) to 58 s (75 k-points, bands at 3 k-points) on 16 vCPUs, summing to 3.2 min.", "HSE06+SOC single point with band energies, 2 runs (7 atoms, 75 k-points): 3.4 min (bands at 1 k-point) and 16 min (bands at 14 k-points) on 32 vCPUs (AMD EPYC).", "Together these used 11 vCPU-hours."]}}